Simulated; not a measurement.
{"subject": "Segregation of Ni in place of Si to the coincidence interface of Si-terminated NiSi2(111) with Ti-terminated TiN(111)", "series": ["Guests in place of Si at the coincidence interface of Si-terminated NiSi2(111) with Ti-terminated TiN(111), in which the guest changes", "Ni in place of Si at the interfaces of NiSi2 (fluorite), in which the other material or the faces that meet changes"], "method": "Plane-wave PAW r²SCAN, at a cutoff of 510 eV, with no spin–orbit coupling, zero-point energy or entropy. The periodic cell has 189 sites and one guest for every 0.88 nm² of the interface, 10.1 Å from its images. Its size is fixed, and its second interface, whose atoms are held, is 16.0 Å away across the NiSi2. The learned potential PET-MAD proposed forms at the interface from 47 starts. r²SCAN relaxed 7 of those forms, mostly the likeliest to be lowest. The perfect crystal, in a cell of 96 sites, was searched likewise. A guest beside a vacancy wasn't tried, and a large one may lie lower there. Nor was it tried on the sites of the TiN or inside that, where it may lie lower. Relaxations ran to 0.015 eV/Å, looser than the program's default, on 4 k-points with a Gaussian smearing of 0.25 eV. Each energy is a single point on 27 k-points, at a smearing of 0.15 eV, with a search for lower electronic states, extrapolated to no smearing. In those the program solves a few k-points and interpolates to the rest, which isn't its default, and the search's trials take a coarser mesh. The other cells' meshes are about as dense. The other methods are such single points on r²SCAN's lowest structures, scaled to their own volume of NiSi2: PBEsol (480 eV, lengths × 1.0007) and RPBE (480 eV, lengths × 1.0174). Neighbours are an element's atoms up to 1.25 times as far as its nearest. A segregation energy is a form's energy less that of the guest's lowest form in the perfect crystal, so a negative one means that the interface binds it. Whether the guest would dissolve or precipitate isn't tested.", "known_errors": "In our tests on 6 cases at interfaces, twice the area moved the lowest segregation energy by 0.04 eV on average (8% of the mean size, and at most 0.11 eV), and the change in the work of separation by 0.07 eV on average (8% of the mean size, and at most 0.18 eV). Harder searches on other potentials found a form over 0.05 eV lower, in the bulk or at the interface, in none of 20 random cases, and on the faces in 4 of 20. None of those tests had a compound wire or SiO2. ", "lab_check": "Too few measurements could be compared to pass or fail our segregation energies at interfaces. Against the only one, a loosely measured enthalpy at Al's interface with Al₂O₃, r²SCAN bound the guest too weakly, by 57% of the measured size.", "clean_interface": {"method": "r²SCAN", "surface_cells_of_wire_and_partner": [7, 12], "angle_between_their_shortest_lattice_vectors_deg": 10.9, "wire_strain_percent": 0, "partner_principal_strains_percent": [-2.8, -2.8], "wire_thickness_A": 16.0, "partner_thickness_A": 9.5, "wire_atoms_in_a_full_layer": 21, "wire_atoms_added_at_the_interface": 0, "wires_outer_layers": [{"atoms": 21, "spacing_from_the_partners_first_layer_A": 2.79}], "pairs_across_the_interface": {"Ni-N": {"shortest_A": 3.99}, "Ni-Ti": {"shortest_A": 2.99, "within_3.41_A": {"pairs_per_nm2": 13.7, "mean_A": 3.09}}, "Si-N": {"shortest_A": 3.36}, "Si-Ti": {"shortest_A": 2.43, "within_3.25_A": {"pairs_per_nm2": 27.3, "mean_A": 2.75}}}, "a_layer_of_the_wire": "It has 3 planes, over which its values are means. The outermost plane is 2.09 Å from the partner's first layer.", "work_of_separation_J_m2": 3.46, "work_of_adhesion_against_a_perfect_face_J_m2": 3.46, "work_of_parting_one_layer_within_the_wire_J_m2": 2.17, "found_by": "learned potentials' searches over translations and the number of the wire's formula units, with the lowest forms relaxed in r²SCAN. The orientation and termination were chosen, and the interface was kept sharp."}, "in_the_perfect_crystal": [{"form": "in place of Si", "r²SCAN": {"site_without_the_guest": {"neighbours": "4 Ni at a mean 2.33 Å and 6 Si at a mean 2.69 Å", "Voronoi_volume_A3": 14.0}, "guest_to_neighbours_A": {"Ni": [2.49, 2.49, 2.5, 2.5], "Si": [2.53, 2.54, 2.54, 2.54, 2.54, 2.54]}, "guest_Voronoi_volume_A3": 13.4, "largest_move_of_the_host_A": 0.16, "guest_Bader_charge_e": -0.08}}], "at_the_interface": [{"form": "in place of Si, 2.6 Å from the plane", "such_places_per_nm2": 3.41, "r²SCAN": {"site_without_the_guest": {"neighbours": "4 Ni at a mean 2.33 Å and 6 Si at a mean 2.69 Å", "Voronoi_volume_A3": 13.8}, "guest_to_neighbours_A": {"Si": [2.45, 2.46, 2.46, 2.48, 2.52, 2.6], "Ni": [2.5, 2.5, 2.51, 2.54]}, "guest_Voronoi_volume_A3": 12.9, "largest_move_of_the_host_A": 0.33, "guest_Bader_charge_e": -0.15, "segregation_energy_eV": 0.35}}, {"form": "in place of Si, 2.7 Å from the plane (the tightest site)", "such_places_per_nm2": 3.41, "r²SCAN": {"site_without_the_guest": {"neighbours": "4 Ni at a mean 2.33 Å and 6 Si at a mean 2.66 Å", "Voronoi_volume_A3": 13.6}, "guest_to_neighbours_A": {"Si": [2.24, 2.39, 2.48, 2.56, 2.64], "Ni": [2.46, 2.5, 2.6, 2.61]}, "guest_Voronoi_volume_A3": 13.1, "largest_move_of_the_host_A": 0.47, "guest_Bader_charge_e": -0.19, "segregation_energy_eV": 0.44}}, {"form": "in place of Si, 1.0 Å from the plane", "such_places_per_nm2": 1.14, "r²SCAN": {"site_without_the_guest": {"neighbours": "3 Ni at a mean 2.35 Å, 3 Si at a mean 2.48 Å and 3 Ti at a mean 2.69 Å", "Voronoi_volume_A3": 13.8}, "guest_to_neighbours_A": {"Si": [2.36, 2.36, 2.36], "Ni": [2.44, 2.44, 2.44], "Ti": [2.68, 2.68, 2.68]}, "guest_Voronoi_volume_A3": 13.8, "largest_move_of_the_host_A": 0.13, "guest_Bader_charge_e": -0.52, "segregation_energy_eV": 0.72}}, {"form": "in place of Si, 1.1 Å from the plane", "such_places_per_nm2": 3.41, "r²SCAN": {"site_without_the_guest": {"neighbours": "3 Ni at a mean 2.36 Å, 2 Ti at a mean 2.62 Å and 3 Si at a mean 2.56 Å", "Voronoi_volume_A3": 14.3}, "guest_off_that_site_A": 0.38, "guest_to_neighbours_A": {"Si": [2.28, 2.33, 2.43], "Ni": [2.34, 2.47, 2.52], "Ti": [2.34]}, "guest_Voronoi_volume_A3": 13.8, "largest_move_of_the_host_A": 0.41, "guest_Bader_charge_e": -0.61, "segregation_energy_eV": 0.75}}, {"form": "in place of Si, 1.1 Å from the plane", "such_places_per_nm2": 3.41, "r²SCAN": {"site_without_the_guest": {"neighbours": "3 Ni at a mean 2.31 Å, 3 Ti at a mean 2.76 Å and 3 Si at a mean 2.67 Å", "Voronoi_volume_A3": 14.0}, "guest_to_neighbours_A": {"Ni": [2.4, 2.4, 2.4], "Si": [2.43, 2.45, 2.47], "Ti": [2.47, 2.63, 3.02]}, "guest_Voronoi_volume_A3": 13.2, "largest_move_of_the_host_A": 0.27, "guest_Bader_charge_e": -0.71, "segregation_energy_eV": 1.35}}, {"form": "in place of Si, 1.1 Å from the plane (the roomiest site)", "such_places_per_nm2": 1.14, "r²SCAN": {"site_without_the_guest": {"neighbours": "3 Ni at a mean 2.34 Å, 3 Ti at a mean 2.68 Å and 3 Si at a mean 2.74 Å", "Voronoi_volume_A3": 14.9}, "guest_to_neighbours_A": {"Ni": [2.46, 2.47, 2.47], "Si": [2.54, 2.54, 2.54], "Ti": [2.65, 2.65, 2.65]}, "guest_Voronoi_volume_A3": 14.4, "largest_move_of_the_host_A": 0.22, "guest_Bader_charge_e": -0.74, "segregation_energy_eV": 2.19}}], "lowest_form": {"segregation_energy_eV": {"r²SCAN": 0.35, "PBEsol": 0.25, "RPBE": 0.12}, "agreement": "The methods agree on the sign. In r²SCAN, PBEsol and RPBE the guest prefers the bulk. They span 0.23 eV, or 66% of the largest."}, "cohesion": {"method": "The cell is parted between its two materials by 13 Å of vacuum, with a dipole correction, and relaxed. The change in the work of separation is the guest's energy on the faces less that in its lowest form at the interface (Rice and Wang's measure), so a positive one strengthens it and a negative one embrittles it. This is ideal brittle parting, with no plasticity, and it matters only as far as the guest gathers there. r²SCAN relaxed 1 of the potential's forms on the faces. The two materials stay joined at the cell's second interface.", "lab_check": "This sort missed its lab check, of the sign of a guest's effect on adhesion. With the guest in the lowest form that counted on either face, r²SCAN (in some cases r²SCAN+rVV10) had the right sign in 12 of 13 cases where it lowers a measured adhesion, and in 6 of 11 where it raises one (3 of 11 before we found values on oxides' faces unsound, and stopped counting them). With the guest kept on the wire's face those were 9 of 13 and 9 of 11. Most of the measurements are loose, and a bare face can be far more reactive than a real one.", "doubts": ["Some of these results are doubtful; see the notes after them."], "with_the_guest_on_the_face_of_the_wire": {"form": "in place of Si, 1.6 Å beneath the outermost plane of the face of NiSi2", "r²SCAN": {"site_without_the_guest": {"neighbours": "4 Ni at a mean 2.33 Å and 6 Si at a mean 2.66 Å", "Voronoi_volume_A3": 13.7}, "guest_to_neighbours_A": {"Si": [2.45, 2.45, 2.45, 2.46, 2.47, 2.47], "Ni": [2.46, 2.51, 2.51, 2.51]}, "guest_Voronoi_volume_A3": 12.5, "largest_move_of_the_host_A": 0.27, "guest_Bader_charge_e": -0.18, "change_in_work_function_eV": 0.19, "segregation_energy_eV": 0.45}, "change_in_work_of_separation_eV_per_guest": {"r²SCAN": 0.1, "PBEsol": -0.01, "RPBE": 0.02}, "at_this_coverage": {"r²SCAN": {"J_m2": 0.02, "percent_of_the_clean_work": 0.5}}, "agreement": "In r²SCAN it raises the work of this parting, which may not be the easiest. In PBEsol and RPBE the value is within 0.05 eV of zero. They span 0.11 eV, or 110% of the largest."}, "with_the_guest_on_the_face_of_the_other_material": "No form there counted, so there's no value, though that parting may be the easier one.", "notes_on_the_results": {"doubts": ["In r²SCAN, PBEsol and RPBE, on the faces, the cell without the guest is magnetic, and the guest can change its moments.", "The clean NiSi2 parts more easily within itself, so this isn't where the joint would break, and its own atoms may also gain by staying on the other face."]}}, "structure": {"about": "The lowest form at the interface, relaxed in r²SCAN, in Å, from the guest outwards. The interface is normal to z.", "cell": [[9.52, 3.298, 0.0], [-7.616, 6.596, 0.0], [0.0, 0.0, 25.485]], "atoms": "Ni 0.00 0.00 0.00; Si -1.76 1.03 1.36; Si 0.02 2.02 -1.40; Si 1.79 1.00 1.37; Si -0.20 -2.05 1.38; Ni 0.01 -0.04 -2.50; Ni -2.11 -1.15 0.72; Ni 1.96 -1.21 1.01; Si 1.76 -1.19 -1.36; Ni 0.02 2.35 0.97; Si -1.80 -1.07 -1.53; Ti -0.20 0.41 3.39; Si 3.73 -0.12 -0.09; Si -1.88 3.27 -0.03; Si -1.83 -3.32 -0.02; Si 1.88 3.30 0.01; Si -1.90 1.05 -3.15; Si 1.91 1.03 -3.15; Si -3.86 -0.03 -0.07; Si 0.05 -2.24 -3.16; Si 1.97 -3.41 1.59; Ni 3.73 2.04 0.61; Ni -3.70 2.16 0.89; Ni -1.85 3.21 -2.35; Ti 0.74 -2.35 3.66; Ni 1.89 3.23 -2.33; Ti 2.62 -0.16 3.56; Ni -1.82 -3.33 -2.35; Ni 3.77 -0.08 -2.40; Ni -3.80 -0.01 -2.36; Ti -2.12 -1.78 3.53; Ni 1.91 -3.34 -2.39; Ni 0.03 -4.47 0.98; Si 0.11 -4.42 -1.41; Ti 1.63 2.60 3.49; Si 3.81 2.13 -1.64; Si -3.84 2.21 -1.46; Si -3.87 -2.30 1.48; Si 0.03 -0.07 -4.74; Si -0.13 4.50 1.52; Si 4.04 -2.02 1.48; Ti -3.10 0.95 3.56; Ti -1.18 3.09 3.52; N -0.56 -1.22 4.74; N 1.35 0.97 4.72; N -1.50 1.48 4.73; Si 0.05 4.34 -3.10; Si -3.77 -2.24 -3.07; Si 3.81 -2.28 -3.11; N 2.32 -1.77 4.79; Si -5.56 0.75 1.48; N -3.43 -0.70 4.69; Ni 5.75 -1.07 0.49; Ti 3.55 -2.93 3.68; Ni -1.91 1.01 -5.51; Ni 1.96 1.02 -5.52; Ti -1.17 -4.53 3.67; Si -1.86 3.21 -4.67; Si 1.92 3.21 -4.66; Ni 0.05 -2.27 -5.53; Si -3.80 -0.06 -4.67; N 0.38 3.69 4.74; Si -1.83 -3.36 -4.66; Si 3.82 -0.10 -4.69; Si 1.93 -3.37 -4.68; Ti 1.02 -0.67 5.97; Si 5.73 -1.14 -1.72; Ti -1.83 -0.14 5.94; N 0.38 -3.96 4.83; Ti -5.05 -1.22 3.54; Ti 0.07 2.05 5.96; N 4.22 0.40 4.69; N -2.47 -3.43 4.71; Ti 5.49 -0.75 3.49; Si 0.03 2.12 -6.20; Si -5.72 1.06 -3.11; Si -1.88 -1.20 -6.26; Si 1.97 -1.20 -6.29; Ti -0.90 -2.88 5.99; N -4.37 2.02 4.80; Ti 2.94 1.51 5.96; Ni -3.77 -2.28 -5.40; Ni 0.04 4.34 -5.47; Ti -2.78 2.60 5.98; Ni 3.86 -2.31 -5.48; Ti 1.98 -3.43 6.01; Ti -5.98 1.56 3.71; Ti 3.90 -1.22 5.97; N -0.24 0.42 7.25; Ti -3.73 -2.34 5.94; N 5.18 -2.36 4.74; Ti -4.67 0.39 5.98; N 0.69 -2.31 7.24; Si -3.81 2.10 -6.29; Si 3.87 2.11 -6.25; N 2.62 -0.12 7.24; Si 0.04 -4.46 -6.29; N -2.16 -1.78 7.25; N 1.65 2.60 7.25; N -6.30 -0.15 4.76; N -3.08 0.94 7.24; Ni -5.71 1.01 -5.48; N -1.19 3.15 7.25; Si -1.89 0.99 -7.83; Si 1.98 0.99 -7.83; Si 0.06 -2.30 -7.85; Si 5.74 -1.17 -6.24; N 3.59 -2.88 7.24; Ti -0.58 -1.21 8.53; N -1.22 -4.54 7.25; Ti 1.33 0.97 8.56; Ni 0.05 2.10 -8.48; Ti -1.51 1.51 8.56; Ni -1.88 -1.23 -8.60; N -5.01 -1.25 7.25; Si 0.05 4.32 -7.80; Si -3.76 -2.30 -7.76; Ni 1.99 -1.23 -8.64; Ti 2.30 -1.77 8.48; Si 3.86 -2.32 -7.82; N 5.47 -0.68 7.25; Ti 6.72 -1.79 5.97; Ti -3.42 -0.69 8.53; Si 0.05 -0.10 -9.29; Ti 0.38 3.70 8.56; Ti 0.37 -3.98 8.48; N -5.96 1.49 7.24; Ti 4.19 0.42 8.53; Ti -2.47 -3.44 8.54; Ni 3.90 2.09 -8.60; Ni -3.80 2.08 -8.64; Ti -7.55 0.94 6.00; Si -5.68 1.00 -7.82; Ni 0.06 -4.47 -8.65; Ti -4.36 2.05 8.48; N 1.05 -0.67 9.76; N -1.83 -0.14 9.80; Si -1.85 3.19 -9.29; Si 1.95 3.18 -9.29; N 0.07 2.07 9.84; Si -3.74 -0.11 -9.44; N -0.89 -2.86 9.72; Si 3.86 -0.10 -9.44; Si -1.85 -3.42 -9.44; Ti 5.18 -2.33 8.53; Si 1.95 -3.41 -9.55; N 2.93 1.53 9.80; Ni 5.75 -1.17 -8.58; N 1.97 -3.43 9.63; N -2.79 2.58 9.76; N 3.90 -1.24 9.72; Ti -6.29 -0.16 8.53; N -3.74 -2.33 9.77; N -4.71 0.40 9.72; Si 0.07 2.07 -10.82; Ti -0.21 0.39 11.00; Ti 0.74 -2.35 10.77; Si -1.85 -1.25 -10.94; Ti 2.67 -0.12 10.91; Si 1.98 -1.24 -11.03; Ti -2.16 -1.82 11.02; Ti -3.12 0.90 10.91; Ti 1.66 2.67 11.00; Ti -1.25 3.14 11.00; Ni 0.03 -0.12 -11.53; Ti 3.53 -2.91 10.77; Si 3.90 2.07 -10.94; Si -3.75 2.06 -11.03; Ti -1.25 -4.48 10.91; Si 0.07 -4.51 -11.03; N 6.72 -1.78 9.80; Ni -1.80 3.19 -11.53; Ni 1.97 3.13 -11.53; Ti -4.98 -1.22 11.02; Ti 5.43 -0.66 11.02; Ni -3.68 -0.14 -11.79; N -7.57 0.98 9.76; Ni 3.86 -0.08 -11.79; Ti -5.97 1.56 10.77; Si 5.77 -1.21 -10.94; Ni -1.88 -3.48 -11.79; Ni 1.97 -3.43 -11.99; Si -1.71 1.08 -12.46; Si 1.81 1.02 -12.46; Si -0.06 -2.25 -12.45; Si 0.10 4.10 -12.46; Si -3.74 -2.33 -12.41; Si 4.01 -2.26 -12.45; Si -5.65 0.81 -12.45"}, "run_times": ["relaxations with the learned potential PET-MAD, which propose the guest's sites, 3 runs (96 to 189 atoms): 39 to 596 s each on 16 vCPUs (AMD EPYC).", "r²SCAN relaxation, 6 runs (96 to 189 atoms): 94 to 944 s each on 8 vCPUs (AMD EPYC, Intel Xeon).", "r²SCAN single point, with a search for lower electronic states, in the DFT code (96 atoms): 442 s on 8 vCPUs (AMD EPYC).", "r²SCAN single point, with a search for lower electronic states, in the DFT code, 2 runs (96 to 189 atoms): 287 to 1,089 s each on 16 vCPUs (AMD EPYC).", "PBEsol stresses of the perfect crystal, for its lattice, in the DFT code (3 atoms): 6 s on 16 vCPUs (AMD EPYC).", "PBEsol single point, with a search for lower electronic states, in the DFT code, 2 runs (96 atoms): 231 to 261 s each on 8 vCPUs (AMD EPYC).", "RPBE stresses of the perfect crystal, for its lattice, in the DFT code (3 atoms): 6 s on 16 vCPUs (AMD EPYC).", "RPBE single point, with a search for lower electronic states, in the DFT code, 2 runs (96 atoms): 277 to 314 s each on 8 vCPUs (AMD EPYC, Intel Xeon).", "r²SCAN relaxation, 8 runs (189 atoms): 541 to 1,180 s each on 16 vCPUs (AMD EPYC, Intel Xeon).", "r²SCAN single point, with a search for lower electronic states, in the DFT code, 7 runs (189 atoms): 40 to 219 s each on one H200.", "r²SCAN single point, with a search for lower electronic states, in the DFT code (189 atoms): 853 s on 32 vCPUs (Intel Xeon).", "PBEsol single point, with a search for lower electronic states, in the DFT code, 4 runs (189 atoms): 32 to 86 s each on one H200.", "RPBE single point, with a search for lower electronic states, in the DFT code, 4 runs (189 atoms): 33 to 84 s each on one H200.", "r²SCAN relaxation, 2 runs (189 atoms): 29 to 30 s each on one H200."]}